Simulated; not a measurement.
{"formula": "EuAsO2Cl", "space_group": "P2_1/m", "property": "Bader charges", "method": {"name": "r²SCAN, with Bader's analysis of the density", "program": "our DFT code", "known_error": "In our tests on over 100 crystals, our DFT code's and VASP's mean charges of an element differed by 0.01 e in the median, and by about 0.3 e at most, in perchlorates, where our DFT code's match a calculation with all the electrons."}, "notes": ["Sites are numbered by element in the order of the structure's list, and are given only where an element's atoms differ by 0.05 e or more.", "A Bader charge is not an oxidation state: in a salt it's usually smaller, and in an alloy it also counts how the atoms share the space.", "Our own script averages the atoms' charges, and gives any maximum of the density on a bond between two like atoms of a non-metal or metalloid to those atoms.", "The remaining notes are on the crystal's structure and ground state.", "r²SCAN can make the volume of a compound of divalent Eu 5% too small.", "r²SCAN puts europium's filled 4f states too high, so the real gap may be much wider than r²SCAN's.", "r²SCAN can choose the wrong magnetic order, or give one to a crystal that really has none."], "caution": "The crystal's structure or ground state is in some doubt; see the notes after the results.", "structure": {"cell": {"a": 6.837, "b": 4.14, "c": 7.169, "beta": 103.56}, "sites": [["Eu", "2e", 0.201, 0.25, 0.4241], ["As", "2e", 0.1324, 0.25, 0.9159], ["O", "2e", 0.9476, 0.25, 0.0654], ["O", "2e", 0.9912, 0.25, 0.6775], ["Cl", "2e", 0.5806, 0.25, 0.3151]], "relaxed_in": "r²SCAN", "starting_structure": "a calculated one from the Open Quantum Materials Database"}, "values": {"mean_charges_e": {"Eu": 1.62, "As": 1.73, "O": -1.27, "Cl": -0.8}, "charges_of_unlike_sites_e": {"O1": -1.22, "O2": -1.33}, "mean_basin_volumes_Å3": {"Eu": 19.2, "As": 17.6, "O": 14.0, "Cl": 32.5}}, "ground_state": {"method": "r²SCAN", "program": "our DFT code", "energy_above_hull_meV_per_atom": 104, "magnetic_order": "ferromagnetic", "kind_of_order_is_decided_in_this_method": false}, "notes_on_the_results": {"notes": ["The remaining notes are on the crystal's structure and ground state.", "The magnetic order is undecided, since the lowest states are too close to rank with confidence."]}, "run_times": {"this_property": ["Our DFT code, r²SCAN single point with Bader charges (10 atoms, 224 k-points, spin-polarised): 57 s on 16 vCPUs (Intel Xeon)."]}}